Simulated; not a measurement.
{"formula": "Mg2Co3Ga5", "space_group": "C2/c", "property": "electric field gradients and quadrupole couplings", "method": {"name": "r²SCAN", "program": "dft", "known_error": "In our tests on 74 crystals, none a known magnet or with a U, 83 quadrupole couplings lay typically 10% from the measured ones, but small ones can be far off, and in four salts with nearly degenerate d orbitals Fe's Mössbauer splittings were mostly 1.6 to 3 times too large."}, "notes": ["The gradients are for atoms at rest. Vzz is the tensor's principal value of largest size. A coupling is the size of eQVzz/h, for the isotope's tabulated quadrupole moment Q (Stone, IAEA, INDC(NDS)-0833, 2021). A site's number counts its element's sites in the structure's order.", "The gradients are those of the magnetic state, whose order, uneven filling of the orbitals or slight distortion can give a site a gradient or an asymmetry that the structure's symmetry forbids. Where it makes a site's atoms differ, the largest is given. An NQR line leaves out the hyperfine field of that order, which would split it.", "The remaining notes are on the crystal's structure and ground state.", "r²SCAN puts the magnetic metals Cr, Fe and Co too low in energy beside many of their compounds, so one that has been made can seem unstable, most of all where that element is among its competing phases.", "r²SCAN can give a metal moments that are too large, or that the real one lacks, and can choose the wrong order."], "caution": "Some of these results are doubtful; see the notes after them.", "structure": {"cell": {"a": 9.893, "b": 11.777, "c": 5.179, "beta": 106.03}, "sites": [["Mg", "8f", 0.1137, 0.2157, 0.0454], ["Co", "4e", 0, 0.5071, 0.25], ["Co", "8f", 0.1473, 0.1466, 0.5478], ["Ga", "4e", 0, 0.9983, 0.25], ["Ga", "8f", 0.1226, 0.346, 0.5537], ["Ga", "8f", 0.2146, 0.4537, 0.09]], "relaxed_in": "r²SCAN", "starting_structure": "a calculated one from the Alexandria database"}, "values": {"sites": {"Mg": {"Vzz_1e21_V_per_m2": 1.69, "asymmetry": 0.29, "isotope": "25Mg", "quadrupole_coupling_size_MHz": 8.13, "highest_NQR_line_MHz": 2.4}, "Co1": {"Vzz_1e21_V_per_m2": -1.38, "asymmetry": 0.97, "isotope": "59Co", "quadrupole_coupling_size_MHz": 14.0, "highest_NQR_line_MHz": 2.7}, "Co2": {"Vzz_1e21_V_per_m2": -2.12, "asymmetry": 0.91, "isotope": "59Co", "quadrupole_coupling_size_MHz": 21.6, "highest_NQR_line_MHz": 4.21}, "Ga1": {"Vzz_1e21_V_per_m2": -3.64, "asymmetry": 0.86, "Vzz_axis": "along b", "isotope": "69Ga", "quadrupole_coupling_size_MHz": 15.1, "highest_NQR_line_MHz": 8.41}, "Ga2": {"Vzz_1e21_V_per_m2": -9.19, "asymmetry": 0.98, "isotope": "69Ga", "quadrupole_coupling_size_MHz": 38.0, "highest_NQR_line_MHz": 21.8}, "Ga3": {"Vzz_1e21_V_per_m2": -10.8, "asymmetry": 0.16, "Vzz_axis": "at 18° to its shortest bond (to Co)", "isotope": "69Ga", "quadrupole_coupling_size_MHz": 44.5, "highest_NQR_line_MHz": 22.3}}}, "ground_state": {"method": "r²SCAN", "program": "dft", "energy_above_hull_meV_per_atom": 111, "magnetic_order": "antiferromagnetic"}, "notes_on_the_results": {"notes": ["By Löwdin's projections, Ga1's p orbital along the axis of Vzz holds 1.03 electrons, and the two across it 0.75 each on average; Ga2's p orbital along the axis of Vzz holds 0.94 electrons, and the two across it 0.83 each on average; Ga3's p orbital along the axis of Vzz holds 0.90 electrons, and the two across it 0.75 each on average. These counts move charge from anions to cations, so they compare only between sites with like neighbours, and to about 0.03 electron. In our tests such counts followed large changes of a gradient, but not always those of about 10%.", "At Mg, Co1 and Co2, a coarser mesh of k-points may change the gradient by up to a quarter, or by 0.04 × 10²¹ V/m² where it is small.", "Where the asymmetry is near 1, Vzz's sign and axis say little."]}, "run_times": {"this_property": ["r²SCAN single point with electric field gradients, 2 runs (20 atoms, spin-polarised): 14 min (720 k-points) and 24 min (336 k-points) on 16 vCPUs (Intel Xeon).", "r²SCAN single point (20 atoms, 336 k-points, spin-polarised): 8.7 min on 16 vCPUs (Intel Xeon).", "Together these used 12 vCPU-hours."]}}